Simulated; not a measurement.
{"formula": "La2Ni2Zn15", "space_group": "R-3m", "property": "optical response and colour of a metal", "method": {"name": "r²SCAN", "program": "dft", "known_error": "In our tests on 21 metals, its reflectance near 633 nm missed the measured one by 4 percentage points in the median, but by 19 to 28 in copper, TiN and AuAl₂, and in an earlier test by 38 in VN."}, "notes": ["The spectrum is that of independent particles, without local fields or spin–orbit coupling. The free electrons' damping isn't calculated, but taken as 0.1 eV. The transitions between bands are smeared by 0.1 eV, and their lifetimes, which would smooth peaks and dips, are left out.", "A reflectance is a flat surface's at normal incidence, and the colour is that of its mirror reflection in daylight. They and ε are means over polarisations. The film is free-standing and has that mean ε, and the sunlight is AM1.5G. The sphere is far smaller than the wavelength, and a value for a range is a mean over photon energy.", "r²SCAN misplaces the f levels of La, so the transitions from or to them are unreliable.", "The lowest plasmon is taken as the first energy at which ε₁ rises through zero with an ε₂ under 2, or under 5 if that zero is sharp. The strongest peak of energy loss can lie far higher. Over 8 eV ε₁ often grazes zero, so the plasmon can be many eV wide, and another zero could have counted. Its energy hasn't been tested against measurement."], "structure": {"cell": {"a": 8.93, "c": 13.062}, "sites": [["La", "6c", 0, 0, 0.3364], ["Ni", "6c", 0, 0, 0.1018], ["Zn", "9d", 0.5, 0, 0.5], ["Zn", "18f", 0.2774, 0, 0], ["Zn", "18h", 0.1651, 0.8349, 0.1784]], "relaxed_in": "r²SCAN", "starting_structure": "a calculated one from the Alexandria database"}, "values": {"unscreened_plasma_energy_of_free_electrons_eV": 3.5, "least_unscreened_plasma_energy_over_polarisations_eV": 3.19, "polarisation_of_plasmon_and_onset": "along c", "lowest_plasmon_eV": 12.63, "interband_onset_eV": null, "reflectance_percent": {"450 nm": 60, "550 nm": 64, "633 nm": 63, "650 nm": 63}, "permittivity_at_633_nm": {"ε1": -6.9, "ε2": 25}, "interband_ε2": {"0.5 eV": 119, "0.75 eV": 76, "1 eV": 43, "1.25 eV": 34, "1.5 eV": 29, "2 eV": 25, "3 eV": 12, "5 eV": 8.3}, "plasmonic_quality_−ε1/ε2_at_633_nm": 0.28, "colour_CIELAB": {"L*": 84, "a*": -1, "b*": 3, "C*": 4}, "sunlight_absorbed_by_an_opaque_piece_percent": 33, "daylight_through_a_10_nm_film_percent": 20, "width_of_hyperbolic_range_eV": 0.0, "absorption_of_a_small_sphere_in_water_um2_per_um3": {"400 to 700 nm": 15, "700 to 1350 nm": 4.2}, "mean_interband_ε2_from_800_to_2500_nm": 55}, "ground_state": {"method": "r²SCAN", "program": "dft", "energy_above_hull_meV_per_atom": 49, "magnetic_order": "none"}, "notes_on_the_results": {"notes": ["The free electrons' plasma energy is 3.50 eV (3.2 across c and 4.1 along c). The plasmon is given for light polarised along c, where the crystal conducts best. With the transitions between bands, the lowest plasmon lies at 12.63 eV, where that polarisation's ε₁ rises through zero and ε₂, with the free electrons' part, is 0.78.", "For light polarised along c, the ε₂ of the transitions between bands is already over 1 at 0.3 eV, the lowest energy that is looked at, so no onset is given. A clear window, in which it stays under 1 just above the plasmon, is looked for only where the plasmon lies under 5 eV.", "At 633 nm, depending on the polarisation, it reflects 62% across c and 65% along c, a contrast of 3 points.", "The absorption of a small sphere of it in water has no strong, clear peak between 0.5 and 5 eV, but rises to 64 μm² per μm³ by 5 eV. The sphere's plasmon needs ε₁ near −3.5 and a small ε₂."]}, "run_times": {"this_property": ["r²SCAN single point with independent-particle optics (19 atoms, 200 k-points, 246 bands, k·p interpolation between the k-points): 7.2 min on 4 vCPUs (Intel Xeon)."]}}